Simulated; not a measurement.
{"formula": "KAuNpS3", "space_group": "Cmcm", "property": "Bader charges", "method": {"name": "r²SCAN+rVV10, with Bader's analysis of the density", "program": "our DFT code", "known_error": "In our tests on over 100 crystals, our DFT code's and VASP's mean charges of an element differed by 0.01 e in the median, and by about 0.3 e at most, in perchlorates, where our DFT code's match a calculation with all the electrons."}, "notes": ["A Bader charge is not an oxidation state: in a salt it's usually smaller, and in an alloy it also counts how the atoms share the space.", "Our own script averages the atoms' charges, and gives any maximum of the density on a bond between two like atoms of a non-metal or metalloid to those atoms.", "The values leave out spin–orbit coupling.", "The remaining notes are on the crystal's structure and ground state.", "A partly filled 5f shell has several states in r²SCAN, and a calculation can end in one that is up to 0.1 eV per atom above the lowest, with another gap and another ranking of the magnetic orders.", "The ground state's moments on neptunium are the spins alone, without the orbital moments that spin–orbit coupling brings. The real moments on neptunium, and their order, may be quite different, or they may vanish.", "r²SCAN puts the filled 5f levels of neptunium too high and the empty ones too low, so the real gap may be much wider than r²SCAN's.", "With spin–orbit coupling a gap in r²SCAN+rVV10 is usually too narrow, so it needn't be nearer the real one than the gap without.", "r²SCAN+rVV10 can choose the wrong magnetic order, or give one to a crystal that really has none."], "values": {"mean_charges_e": {"K": 0.83, "Au": -0.02, "Np": 2.0, "S": -0.94}, "mean_basin_volumes_Å3": {"K": 20.7, "Au": 22.5, "Np": 18.7, "S": 27.8}}, "structure": {"cell": {"a": 4.056, "b": 13.873, "c": 10.331}, "sites": [["K", "4c", 0, 0.2606, 0.25], ["Au", "4c", 0, 0.5576, 0.25], ["Np", "4a", 0, 0, 0], ["S", "4c", 0, 0.9377, 0.25], ["S", "8f", 0, 0.3706, 0.5386]], "relaxed_in": "r²SCAN+rVV10", "starting_structure": "a calculated one from the Alexandria database"}, "ground_state": {"method": "r²SCAN+rVV10", "program": "our DFT code", "energy_above_hull_meV_per_atom": 0, "magnetic_order": "antiferromagnetic", "kind_of_order_is_decided_in_this_method": false}, "run_times": {"this_property": ["Our DFT code, r²SCAN+rVV10 single point with Bader charges (24 atoms, 72 k-points, spin-polarised): 4.8 min on 16 vCPUs (Intel Xeon)."]}}